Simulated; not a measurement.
{"formula": "Mg2Ag5Ga4", "space_group": "P-1", "property": "electric field gradients and quadrupole couplings", "method": {"name": "r²SCAN", "program": "dft", "known_error": "In our tests on 74 crystals, 83 quadrupole couplings of various elements lay typically 10% from the measured ones, and within 25% four times in five, though small ones can be far off."}, "notes": ["The gradients are for atoms at rest. Vzz is the tensor's principal value of largest size. A coupling is the size of eQVzz/h, for the isotope's tabulated quadrupole moment Q (Stone, IAEA, INDC(NDS)-0833, 2021). A site's number counts its element's sites in the structure's order."], "caution": "Some of these results are doubtful; see the notes after them.", "structure": {"cell": {"a": 5.201, "b": 6.355, "c": 6.693, "alpha": 87.89, "beta": 71.1, "gamma": 69.63}, "sites": [["Mg", "2i", 0.4683, 0.8087, 0.2068], ["Ag", "1a", 0, 0, 0], ["Ag", "2i", 0.1733, 0.0878, 0.5823], ["Ag", "2i", 0.1891, 0.5904, 0.6066], ["Ga", "2i", 0.1514, 0.5792, 0.0728], ["Ga", "2i", 0.4578, 0.2707, 0.255]], "relaxed_in": "r²SCAN", "starting_structure": "a calculated one from the Alexandria database"}, "values": {"sites": {"Mg": {"Vzz_1e21_V_per_m2": 0.69, "asymmetry": 0.92, "isotope": "25Mg", "quadrupole_coupling_size_MHz": 3.31, "highest_NQR_line_MHz": 0.886}, "Ag1": {"Vzz_1e21_V_per_m2": 10.6, "asymmetry": 0.5}, "Ag2": {"Vzz_1e21_V_per_m2": -3.54, "asymmetry": 0.98}, "Ag3": {"Vzz_1e21_V_per_m2": -2.64, "asymmetry": 0.52}, "Ga1": {"Vzz_1e21_V_per_m2": -5.28, "asymmetry": 0.49, "Vzz_axis": "at 69° to its shortest bond (to Ga)", "isotope": "69Ga", "quadrupole_coupling_size_MHz": 21.8, "highest_NQR_line_MHz": 11.3}, "Ga2": {"Vzz_1e21_V_per_m2": -2.06, "asymmetry": 0.91, "Vzz_axis": "towards a neighbouring Ag", "isotope": "69Ga", "quadrupole_coupling_size_MHz": 8.51, "highest_NQR_line_MHz": 4.8}}}, "ground_state": {"method": "r²SCAN", "program": "dft", "energy_above_hull_meV_per_atom": 40, "magnetic_order": "none"}, "notes_on_the_results": {"notes": ["At Ga2, a coarser mesh of k-points changes the gradient by 6%.", "By Löwdin's projections, Ga1's p orbital along the axis of Vzz holds 0.99 electrons, and the two across it 0.82 each on average; Ga2's p orbital along the axis of Vzz holds 0.94 electrons, and the two across it 0.95 each on average. These counts move charge from anions to cations, so they compare only between sites with like neighbours, and to about 0.03 electron. In our tests an imbalance of under 0.2 electron followed the gradient poorly.", "At Mg, Ag1, Ag2 and Ag3, a coarser mesh of k-points may change the gradient by up to a quarter, or by 0.04 × 10²¹ V/m² where it is small.", "Where the asymmetry is near 1, Vzz's sign and axis say little."]}, "run_times": {"this_property": ["r²SCAN single point with electric field gradients, 2 runs (11 atoms): 22 s (540 k-points) and 38 s (1,056 k-points) on 16 vCPUs (AMD EPYC).", "r²SCAN single point (11 atoms, 540 k-points): 40 s on 16 vCPUs (AMD EPYC).", "Together these used 27 vCPU-minutes."]}}